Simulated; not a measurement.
{"formula": "CeAl2", "space_group": "Fd-3m", "property": "relaxed structure and ground state", "method": {"name": "vdW-DF-cx", "program": "VASP 6.6.1", "in_general": "The crystal is relaxed with density functional theory in VASP, a plane-wave PAW code, using vdW-DF-cx, a nonlocal van der Waals functional, with spin. DFT starts from a learned potential's guess (PET-MAD or PET-OMat) where that lies near the starting structure, and from the starting structure too where the guess goes far. A few collinear magnetic orders are tried wherever a moment survives, and the relaxation keeps the starting symmetry unless such an order lowers it. All this is at 0 K, for perfectly ordered crystals, without zero-point energy, spin–orbit coupling or a Hubbard U. VASP gives the energies, forces and stresses, and our own optimiser moves the atoms and the cell, with the stress corrected for the finite cutoff.", "caveats": ["A partly filled f shell can have several states, which VASP didn't search, so this one may not be the lowest. We haven't tested this functional against measurements on such crystals."]}, "notes": ["Ce's 4f electrons are in the valence. Functionals often place such levels poorly, and we haven't tested vdW-DF-cx on them.", "A partly filled f shell can have several states, which VASP didn't search, so this one may not be the lowest. We haven't tested this functional against measurements on such crystals."], "values": {"volume_Å3_per_atom": 20.55, "density_g_per_cm3": 5.23, "formation_energy_eV_per_atom": -0.434, "band_gap_eV": 0.0, "magnetic_order": "ferromagnetic", "net_spin_moment_μB_per_formula_unit": 0.89, "largest_atomic_spin_moment_μB": 0.74}, "structure": {"origin_choice": 2, "cell": {"a": 7.9}, "sites": [["Ce", "8a", 0.125, 0.125, 0.125], ["Al", "16d", 0.5, 0.5, 0.5]], "relaxed_in": "vdW-DF-cx", "starting_structure": "a measured one from the Crystallography Open Database", "before_relaxation": {"space_group": "Fd-3m", "origin_choice": 2, "cell": {"a": 8.05}, "sites": [["Ce", "8a", 0.125, 0.125, 0.125], ["Al", "16d", 0.5, 0.5, 0.5]]}}, "measured": ["Measured at an unlisted temperature: a = 8.050 Å (Lees and Coles, Journal of Magnetism and Magnetic Materials 116, 386, 1992; COD 1540243). The relaxed volume is 5.5% smaller."], "notes_on_the_results": {"notes": ["Relaxed CeAl₂: space group Fd-3m, 6 atoms in the primitive cell, 20.55 Å³ per atom, 5.23 g/cm³", "Neighbours: Ce has 12 Al at 3.28 Å and 4 Ce at 3.42 Å. Al has 6 Al at 2.79 Å and 6 Ce at 3.28 Å [icosahedron].", "Formation energy: −0.434 eV per atom, from fcc Ce (space group Fm-3m) and fcc Al (space group Fm-3m).", "Magnetism: ferromagnetic, with a net moment of 0.89 μB per formula unit (μ₀M = 0.168 T). The moments within atomic spheres, whose radii are about 0.4 of each atom's shortest bond and so grow with it, are Ce 0.74 μB.", "This is the lowest state found from seven collinear starts. On the structure relaxed from parallel spins, rougher runs with fewer k-points give the states these energies in meV per Ce, by the share of Ce–Ce pairs that are opposed: parallel, 0; 1/4 at 3.42 Å and 7/12 at 6.55 Å (0.6 μB on Ce), +12.2; 1/4 at 3.42 Å and 3/4 at 6.55 Å (0.6 μB on Ce), +16.0; half at 3.42 Å and half at 6.55 Å (0.5 μB on Ce), +17.0. With the full k-points, and relaxed only where that promised a gain, the best other state of short period lies 16.2 meV per Ce higher. An order that turns over less often, as with two layers up and two down, or unevenly, as with one spin in four, lies closer to parallel spins, at +15.2 meV per Ce with the full k-points, but isn't counted as the best other state. The list leaves out further states, from +21 up.", "Band gap (vdW-DF-cx): none, so it is a metal. The density of states at the Fermi level, averaged over about 0.1 eV, is 1.97 per eV per atom. Its spin polarisation is 60%, in favour of the majority spin."]}, "run_times": {"this_calculation": ["VASP, vdW-DF-cx single point, 11 runs: from 19 s (6 atoms, 6×6×6 k-mesh, light settings) to 3.4 min (12 atoms, 256 k-points, spin-polarised) on 16 vCPUs (AMD EPYC), summing to 15 min.", "VASP, vdW-DF-cx single point, 2 runs (24 atoms, spin-polarised): 5.1 min (64 k-points, light settings) and 9.9 min (128 k-points) on 32 vCPUs (AMD EPYC).", "The learned potential PET-OMat, finite-difference Hessian to precondition DFT's relaxation (6 atoms): 10 s on 4 vCPUs (AMD EPYC).", "VASP, vdW-DF-cx relaxation (6 atoms, 6×6×6 k-mesh, spin-polarised, 3 steps): 1.8 min on 16 vCPUs (Intel Xeon).", "VASP, vdW-DF-cx single point with band energies (6 atoms, 8×8×8 k-mesh, bands at 45 k-points, spin-polarised): 95 s on 16 vCPUs (AMD EPYC).", "Together these used 13 vCPU-hours."]}}